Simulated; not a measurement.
{"formula": "Ag2PdGeSe4", "space_group": "I-4", "property": "electric field gradients and quadrupole couplings", "method": {"name": "r²SCAN+rVV10", "program": "dft", "known_error": "In our tests on 74 crystals, 83 quadrupole couplings of various elements lay typically 10% from the measured ones, and within 25% four times in five, though small ones can be far off."}, "notes": ["The gradients are for atoms at rest. Vzz is the tensor's principal value of largest size. A coupling is the size of eQVzz/h, for the isotope's tabulated quadrupole moment Q (Stone, IAEA, INDC(NDS)-0833, 2021). A site's number counts its element's sites in the structure's order."], "caution": "Some of these results are doubtful; see the notes after them.", "structure": {"cell": {"a": 5.764, "c": 11.741}, "sites": [["Ag", "2a", 0, 0, 0], ["Ag", "2c", 0, 0.5, 0.25], ["Pd", "2b", 0, 0, 0.5], ["Ge", "2d", 0, 0.5, 0.75], ["Se", "8g", 0.2248, 0.2546, 0.6276]], "relaxed_in": "r²SCAN+rVV10", "starting_structure": "a calculated one from the Alexandria database"}, "values": {"sites": {"Ag1": {"Vzz_1e21_V_per_m2": -0.9, "asymmetry": 0.0}, "Ag2": {"Vzz_1e21_V_per_m2": 3.65, "asymmetry": 0.0}, "Pd": {"Vzz_1e21_V_per_m2": null}, "Ge": {"Vzz_1e21_V_per_m2": -0.26, "asymmetry": 0.0, "Vzz_axis": "along c", "isotope": "73Ge", "quadrupole_coupling_size_MHz": 1.24, "highest_NQR_line_MHz": 0.207}, "Se": {"Vzz_1e21_V_per_m2": 23.7, "asymmetry": 0.33}}}, "ground_state": {"method": "r²SCAN+rVV10", "program": "dft", "energy_above_hull_meV_per_atom": 143, "magnetic_order": "none"}, "notes_on_the_results": {"notes": ["In 10²¹ V/m², Vzz comes out as +0.23 (asymmetry 0.00) at Pd. That isn't given as a value, since it's what is left of large parts that cancel, on which our codes have disagreed.", "By Löwdin's projections, Ge's p orbital along the axis of Vzz holds 0.74 electrons, and the two across it 0.75 each on average. These counts move charge from anions to cations, so they compare only between sites with like neighbours, and to about 0.03 electron. In our tests an imbalance of under 0.2 electron followed the gradient poorly.", "At Ag1, Ag2 and Se, a coarser mesh of k-points may change the gradient by up to a quarter, or by 0.04 × 10²¹ V/m² where it is small."]}, "run_times": {"this_property": ["r²SCAN+rVV10 single point with electric field gradients, 2 runs (8 atoms): 23 s (972 k-points) and 36 s (2,000 k-points) on 16 vCPUs (AMD EPYC).", "r²SCAN+rVV10 single point (8 atoms, 432 k-points): 55 s on 4 vCPUs (AMD EPYC).", "Together these used 19 vCPU-minutes."]}}